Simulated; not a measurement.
{"formula": "LiCr2VO6", "space_group": "R3", "property": "relaxed structure and formation energy", "method": {"name": "r²SCAN+U (U = 1 eV on Cr and 1 eV on V)", "program": "dft", "known_error": "On oxides and halides with a U in our tests, it missed measured formation enthalpies by 0.03 eV per atom and volumes by 1% on average. Its competing phases and elements may have used any of our builds. Put on one zero, their energies agreed within 0.13 meV per atom in nine of ten, but about one magnetic run in fifty ended in another state."}, "notes": ["A learned potential took the relaxation's first steps, and DFT finished it. No distortion of lower symmetry was looked for, except any that an order of spins or orbitals brings, so the crystal may be unstable against one.", "The hull is built from a list of measured and predicted phases of these elements, in the same method. Most of those were relaxed by a learned potential and then loosely by DFT, which in a few left the potential's cell as it was.", "The energies of the metals with a U, and of O₂, F₂ and Cl₂, each have a shift that is fitted to measured formation enthalpies.", "A label such as Cr1 counts that element's sites, in the structure's order.", "The formation energy is relative to bcc Li, Cr's fitted energy, V's fitted energy and O₂'s fitted energy.", "Our list of phases has no other structure of this formula, so none was compared.", "In our tests on oxides, the gap in r²SCAN with a U missed measured ones by 0.5 eV on average, and was about as often too wide as too narrow.", "r²SCAN+U can choose the wrong magnetic order, or give one to a crystal that really has none."], "values": {"formation_energy_eV_per_atom": -2.349, "energy_above_hull_meV_per_atom": 56, "band_gap_eV": 1.23, "gap_is_direct": false, "least_direct_gap_eV": 1.27, "density_g_per_cm3": 4.46, "volume_Å3_per_atom": 9.6, "magnetic_order": "ferromagnetic", "kind_of_order_is_decided_in_this_method": true, "net_moment_μB_per_formula_unit": 6.0, "dimensions_of_bonding": 3, "is_polar": true, "nearest_neighbours_Å": {"V–O": 1.78, "Li–O": 1.91, "Cr–O": 1.93}, "neighbours": {"Li": "6 O (3 at 1.91 and 3 at 2.43 Å) [LiO₆ octahedron, uneven bonds, angles 71 to 111°]", "Cr1": "6 O (3 at 1.93 and 3 at 2.04 Å) [CrO₆ octahedron, angles 81 to 100°]", "Cr2": "6 O (3 at 1.95 and 3 at 2.02 Å) [CrO₆ octahedron, angles 80 to 94°]", "V": "6 O (3 at 1.78 and 3 at 2.01 Å) [VO₆ octahedron, uneven bonds, angles 77 to 104°]", "O1": "1 V at 1.78 Å, 2 Cr at 2.02 and 2.04 Å and 1 Li at 2.43 Å", "O2": "1 Li at 1.91 Å, 2 Cr at 1.93 and 1.95 Å and 1 V at 2.01 Å"}, "shortest_distances_of_other_pairs_Å": {"Cr–V": 2.71, "Li–Cr": 2.95, "Li–V": 3.48, "Cr–Cr": 3.62}, "lowest_mixture_of_other_formulas": [{"formula": "CrVO4", "space_group": "Cmcm", "share_of_atoms": 0.4, "formation_energy_eV_per_atom": -2.367, "structure_is_from": "the Materials Project"}, {"formula": "Cr2O3", "space_group": "R-3c", "share_of_atoms": 0.333, "formation_energy_eV_per_atom": -2.375, "structure_is_from": "the Materials Project"}, {"formula": "Li3VO4", "space_group": "Pmn2_1", "share_of_atoms": 0.267, "formation_energy_eV_per_atom": -2.5, "structure_is_from": "the Materials Project"}], "energy_above_that_mixture_meV_per_atom": 56}, "structure": {"cell": {"a": 4.945, "c": 13.608}, "sites": [["Li", "3a", 0, 0, 0], ["Cr", "3a", 0, 0, 0.2236], ["Cr", "3a", 0, 0, 0.7201], ["V", "3a", 0, 0, 0.5207], ["O", "9b", 0.0111, 0.3333, 0.1331], ["O", "9b", 0.0501, 0.6834, 0.2904]], "relaxed_in": "r²SCAN+U (U = 1 eV on Cr and 1 eV on V)", "before_relaxation": {"source": "a calculated one from the Alexandria database", "space_group": "R3", "cell": {"a": 5.038, "c": 13.861}, "sites": [["Li", "3a", 0, 0, 0], ["Cr", "3a", 0, 0, 0.2228], ["Cr", "3a", 0, 0, 0.7208], ["V", "3a", 0, 0, 0.5225], ["O", "9b", 0.0133, 0.3339, 0.1326], ["O", "9b", 0.0508, 0.682, 0.2895]]}}, "notes_on_the_results": {"notes": ["Through its 6 O, Li shares a face with 1 Cr, edges with 3 Cr, and corners with 3 Cr and 6 V. Through its 6 O, Cr1 shares a face with 1 Li, edges with 3 V, and corners with 3 Li and 6 Cr (Cr–O–Cr 130 to 137°). Through its 6 O, Cr2 shares a face with 1 V, edges with 3 Li, and corners with 6 Cr (Cr–O–Cr 130 to 137°) and 3 V. Through its 6 O, V shares a face with 1 Cr, edges with 3 Cr, and corners with 6 Li and 3 Cr.", "Occupations of the d shells' natural orbitals, out of 1 for each spin, with U = 1 eV on Cr and 1 eV on V: Cr1, majority 0.97 × 2, 0.95, 0.32 × 2 and minority 0.24 × 2, 0.10 × 2, 0.09; Cr2, majority 0.97 × 2, 0.96, 0.33 × 2 and minority 0.23 × 2, 0.10, 0.08 × 2; V, majority 0.39 × 2, 0.33 × 2, 0.31 and minority 0.36 × 2, 0.24, 0.22 × 2.", "The band gap is indirect, from a point near k = (0, 0, 0.96) to a point near k = (0.02, 0, 1.39). At their nearest, the two edges' k-points lie 0.20 Å⁻¹ apart. Both edges of the gap belong to the majority spin. The least direct gap within one spin lies at a point near k = (0, 0, 1.1). Here k is in the reciprocal axes of the conventional cell."]}, "run_times": {"relaxation_and_ground_state": ["The learned potential PET-OMat, first guess at the structure, which DFT may not use (10 atoms): 7 s on 4 vCPUs (Intel Xeon).", "r²SCAN+U single point, 8 runs: from 8 s (10 atoms, 100 k-points, spin-polarised, light settings) to 53 s (10 atoms, 432 k-points, spin-polarised) on 4 vCPUs (Intel Xeon), summing to 2.5 min.", "r²SCAN+U single point, 7 runs (spin-polarised): from 8 s (20 atoms, 64 k-points, light settings) to 46 s (20 atoms, 256 k-points) on 16 vCPUs (Intel Xeon), summing to 2.4 min.", "r²SCAN+U relaxation, 3 runs (spin-polarised): from 9 s (20 atoms, 50 k-points, 6 steps) to 22 s (20 atoms, 60 k-points, 5 steps) on 16 vCPUs (Intel Xeon), summing to 43 s.", "r²SCAN+U single point with band energies, 3 runs (10 atoms, 8×8×8 k-mesh, spin-polarised): from 12 s (bands at 139 k-points) to 19 s (bands at 30 k-points) on 16 vCPUs (Intel Xeon), summing to 47 s.", "Together these used 73 vCPU-minutes."]}}